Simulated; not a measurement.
{"property": "XPS core-level shifts at a defect", "host": "4H-SiC", "formula": "SiC", "space_group": "P6_3mc", "defect": "Mg on a site of Si next to a vacancy of C", "symbol": "Mg_Si–v_C(-2)", "charge": -2, "series": ["Core-level shifts of Mg in 4H-SiC", "Core-level shifts of the host's atoms around a guest on a site of Si next to a vacancy of C in 4H-SiC"], "method": "Every value is calculated by DFT, and not measured, in the plane-wave PAW program VASP 6.6.1. The cell has 160 sites, on a lattice from r²SCAN in our DFT code, with one mean-value k-point, a cutoff of 410 eV and the PAW files C, Mg_GW and Si_GW. The start is the lowest state of this charge in an earlier search of many sites, shapes and spins, in r²SCAN and HSE06. Its relaxation is in the meta-GGA r²SCAN, as a closed shell. That state's bonds, charges and core levels are used to choose at most three atoms, within 5.5 Å of the defect. On that structure, r²SCAN, the screened hybrid HSE06 and the GGA PBEsol give each one's binding energy as the difference of two total energies (ΔSCF), without and with a whole core hole. Its electron leaves the cell, the valence electrons relax, and the atoms and the other core electrons are held. The hole has no spin, and there is no spin–orbit coupling. Such an energy holds a constant of the PAW file, so only its shift is given, from a reference in the same supercell. Our own code aligns each cell with the perfect one by its far atoms' core levels, and takes out the potential of a charged defect's images, as Kumagai and Oba's point charges (Phys. Rev. B 89, 195205) in the crystal's calculated static permittivity. Bader charges are from critic2, with the smooth valence density summed in the whole density's basins, so they can differ from all-electron ones. The warm-ups start from neutral atoms' density, which in a charged cell draws a harmless warning from VASP's mixer (BRMIX).", "definitions": "A positive shift is to a higher binding energy. It's that between two peaks of one sample, with one Fermi level, in the limit of few defects. A defect that moves the Fermi level also moves all the peaks together, which isn't counted. A charged defect's own potential is counted, with no screening by free carriers or by a nearby defect of the other sign. The initial-state part is from the Kohn–Sham core level in the ground state, and the screening part is the rest, which is negative where the electrons screen the hole better than at the reference. The final state is the one that an SCF with a closed shell reached, and there are no satellites, widths or intensities. Few atoms lie beside a dilute defect, so a shift doesn't show that its peak could be seen. A small v is a vacancy.", "lab_check": "This method missed its lab check, whose mark was a mean miss of 25%. On 36 shifts of a host's atom with one or two known bonds changed, r²SCAN's mean miss was 0.63 eV, or 56% of the measured shifts' mean size (59% in HSE06 and 52% in PBEsol). Of the 34 that were measured at 0.3 eV or more, it gave 33 the right sign and 1 almost no shift, but it gave the smaller shift of Si–H in silicon the wrong sign. All are lines of O, C, Si, Ge or As, so no metal's line was checked, and none was measured at a lone defect in a bulk crystal. They are of the same bond at a surface, at an interface or in a film, where its strain, screening and charge differ. Our shift was too large in 13 of the 14 where our defect was charged (mostly O–H), and too small in 15 of the 22 where it was neutral. On 6 shifts between two forms of a guest, mostly in heavily doped or implanted samples, r²SCAN's mean miss was 2.55 eV (89%), with every sign right. Most of that miss is from two shifts in SiO₂ between forms of opposite charge, which it made about 2.5 times too large.", "known_error": "In our tests in r²SCAN, a cell about twice as large moved 35 shifts at 16 charged defects by a mean 0.02 eV (1.5% of their mean size) and at most 0.08, and 12 shifts at 6 neutral ones by a mean 0.04 eV (6%) and at most 0.15, at a deep defect in silicon. A cutoff of 600 eV with harder PAW files for the light elements moved 20 shifts by a mean 0.01 eV (0.7%). Like atoms' core levels in the perfect cells differ by up to 0.04 eV, and mostly by under 0.01, so a shift of under 0.1 eV means little. Searching 61 defects again, with three times the random moves, found a lower state at 7 of their 183 stable charges (4%).", "notes": ["Any electrons in the empty site are counted in its neighbours' Bader charges, and can be shared out unevenly among like atoms, so only their sum is reliable.", "In our test on one pair of gas molecules, the frozen core of this PAW file for Mg made the Mg 2p shift 13% larger than all-electron ΔSCF's in PySCF.", "In our tests on a few gas molecules, the frozen core of this PAW file for Si made Si 2p shifts about 10% larger than all-electron ΔSCF's in PySCF with bonds to F or Cl, and about 20% with bonds to O."], "lines": [{"line": "Mg 2p", "atom": "Mg1", "which": "the defect's own Mg", "neighbours_in_r²SCAN": "3 C at 2.10 to 2.16 Å", "Bader_charge_in_r²SCAN_e": 1.57, "against": "the line of Mg_Si(-2) in the same crystal", "shift_eV": {"r²SCAN": 0.89, "HSE06": 0.92, "PBEsol": 0.85}, "agreement_between_methods": "The three methods agree on the sign. They span 0.07 eV, or 8% of their mean size.", "parts_in_r²SCAN_eV": {"initial_state": 0.96, "screening": -0.07}, "alignment_and_images_included_in_r²SCAN_eV": -0.03, "reference_sites_in_r²SCAN": [{"neighbours": "4 C at 2.08 to 2.10 Å", "Bader_charge_e": 1.56}]}, {"line": "C 1s", "atom": "C6", "which": "the C whose bonds the defect changes most, or one of several such, which is on or near a site of its own, 2.1 Å from the nearest part of the defect", "neighbours_in_r²SCAN": "3 Si at 1.81 to 1.82 Å and 1 Mg at 2.10 Å", "Bader_charge_in_r²SCAN_e": -2.75, "against": "the line of C on the same kind of site in the perfect crystal", "shift_eV": {"r²SCAN": -1.95, "HSE06": -1.97, "PBEsol": -1.85}, "shift_from_the_mean_line_of_all_its_sites_eV": {"r²SCAN": -1.98, "HSE06": -2.0, "PBEsol": -1.87}, "agreement_between_methods": "The three methods agree on the sign. They span 0.12 eV, or 6% of their mean size.", "parts_in_r²SCAN_eV": {"initial_state": -1.9, "screening": -0.05}, "alignment_and_images_included_in_r²SCAN_eV": -0.71, "reference_sites_in_r²SCAN": [{"is_this_atom's": true, "share": 0.5, "neighbours": "4 Si at 1.88 to 1.90 Å", "Bader_charge_e": -2.73, "shift_from_the_mean_eV": -0.03}, {"share": 0.5, "neighbours": "4 Si at 1.89 Å", "Bader_charge_e": -2.73, "shift_from_the_mean_eV": 0.03}]}, {"line": "Si 2p", "atom": "Si4", "which": "the Si whose bonds the defect changes most, or one of several such, which is on or near a site of its own, 1.9 Å from the nearest part of the defect", "neighbours_in_r²SCAN": "3 C at 1.90 to 1.93 Å", "Bader_charge_in_r²SCAN_e": 1.56, "against": "the line of Si on the same kind of site in the perfect crystal", "shift_eV": {"r²SCAN": -2.05, "HSE06": -2.05, "PBEsol": -1.83}, "shift_from_the_mean_line_of_all_its_sites_eV": {"r²SCAN": -2.03, "HSE06": -2.03, "PBEsol": -1.81}, "agreement_between_methods": "The three methods agree on the sign. They span 0.22 eV, or 11% of their mean size.", "parts_in_r²SCAN_eV": {"initial_state": -1.58, "screening": -0.47}, "alignment_and_images_included_in_r²SCAN_eV": -0.72, "reference_sites_in_r²SCAN": [{"share": 0.5, "neighbours": "4 C at 1.88 to 1.89 Å", "Bader_charge_e": 2.74, "shift_from_the_mean_eV": -0.02}, {"is_this_atom's": true, "share": 0.5, "neighbours": "4 C at 1.89 to 1.90 Å", "Bader_charge_e": 2.73, "shift_from_the_mean_eV": 0.02}]}], "structure_in_r²SCAN": {"shape": "One Mg lies on a 4-fold site of Si, with 3 C at 2.10 to 2.16 Å. A 4-fold site of C is empty, 1.67 Å from the Mg. The empty site of C is of kind 1 of 2, which has 4 Si at 1.88 to 1.90 Å in the perfect crystal. The site of Si that holds Mg is of kind 1 of 2, which has 4 C at 1.88 to 1.89 Å in the perfect crystal.", "largest_force_eV_per_Å": 0.03, "triplet_above_the_closed_shell_at_this_structure_and_k_point_eV": 0.77, "nearest_and_most_shifted_atoms": {"columns": "atom, x, y and z (Å from the defect's middle), Bader charge (e), and initial-state shift (eV; C 1s, Mg 2p and Si 2p) from its own site in the perfect crystal, or for one of the defect's own atoms from its reference", "rows": ["Mg1 -0.693 -0.401 0.236 +1.57 +0.96", "Si2 0.831 2.030 0.466 +1.88 -0.37", "Si3 2.200 -0.309 0.494 +1.87 -0.47", "Si4 0.636 0.382 -2.155 +1.56 -1.58", "C5 -0.841 -2.416 -0.319 -2.75 -1.88", "C6 -2.515 0.476 -0.321 -2.75 -1.90", "C7 -0.810 -0.469 2.394 -2.73 -1.67", "C8 -0.785 2.972 -0.225 -2.64 -0.26", "C9 2.184 -2.166 -0.221 -2.64 -0.24", "Si10 -0.856 -2.287 -2.136 +2.74 -1.02", "Si11 -2.411 0.400 -2.138 +2.74 -1.02", "Si12 -2.382 2.143 0.370 +2.74 -0.98", "Si13 0.667 -3.135 0.372 +2.74 -0.97", "C14 2.250 3.044 -0.244 -2.73 -0.44", "C15 -0.902 -0.520 -2.825 -2.75 -0.90", "C16 3.772 0.420 -0.237 -2.73 -0.46"]}, "references": {"Mg_Si(-2)": "One Mg lies on a 4-fold site of Si, with 4 C at 2.08 to 2.10 Å. The site of Si that holds Mg is of kind 1 of 2, which has 4 C at 1.88 to 1.89 Å in the perfect crystal."}, "primitive_cell_Å": ["3.0779 0.0000 0.0000", "-1.5390 2.6655 0.0000", "0.0000 0.0000 10.0772"], "supercell_matrix": [[0, 4, 0], [2, -1, -1], [-5, -2, 0]], "nearest_image_Å": 12.3}, "run_times": ["r²SCAN relaxation in VASP, with core levels and a triplet's single point, 2 runs (159 to 160 atoms): 450 to 731 s each on 16 vCPUs (AMD EPYC).", "r²SCAN relaxation of the perfect cell in VASP, with core levels and Bader charges (160 atoms): 369 s on 16 vCPUs (AMD EPYC).", "r²SCAN single point in VASP, and its Bader charges in critic2, 3 runs (159 to 160 atoms): 202 to 280 s each on 16 vCPUs (AMD EPYC).", "r²SCAN single points without a core hole and with each, in VASP, from a semilocal warm-up, 4 runs (159 to 160 atoms): 379 to 1,103 s each on 16 vCPUs (AMD EPYC).", "HSE06 single point without a core hole, in VASP, from a semilocal warm-up, 3 runs (159 to 160 atoms): 599 to 671 s each on 16 vCPUs (AMD EPYC, Intel Xeon).", "HSE06 single point with a core hole, in VASP, from a semilocal warm-up, 8 runs (159 to 160 atoms): 379 to 755 s each on 16 vCPUs (AMD EPYC, Intel Xeon).", "PBEsol single points without a core hole and with each, in VASP, from a semilocal warm-up, 4 runs (159 to 160 atoms): 136 to 347 s each on 16 vCPUs (AMD EPYC, Intel Xeon).", "PBEsol single point without a core hole, in VASP, from a semilocal warm-up (160 atoms): 72 s on 16 vCPUs (AMD EPYC)."]}